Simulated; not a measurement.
{"formula": "Ni5PdCu6", "space_group": "Immm", "property": "magnetocrystalline anisotropy and orbital moments", "method": {"name": "r²SCAN with spin–orbit coupling, in the projected form, by second variation, summed by tetrahedra", "program": "dft", "known_error": "On 20 ferromagnetic metals in our tests, given their measured structures and orders, it had the measured easy direction for 16 and the anisotropy constant within a factor of two for 10, but another order can reverse its sign. r²SCAN has no unique form for spins that can tilt. On 60 random magnets with small cells, in the DFT code but with smearing, older PAW data and coarser k-meshes, the spin–orbit part in its multicollinear form, which we trust less, differed from the projected form's by a median of 21%, and had the other sign for 6. In the projected form, second variation came within 10% of self-consistent runs for 56 of the 58 of those that had both."}, "notes": ["The anisotropy is for 0 K, and includes the dipolar energy. We haven't tested the orbital moments against measurements."], "caution": "The crystal's structure or ground state is in some doubt; see the notes after the results.", "structure": {"cell": {"a": 3.531, "b": 7.218, "c": 10.669}, "sites": [["Ni", "2a", 0, 0, 0], ["Ni", "4i", 0, 0, 0.3261], ["Ni", "4j", 0.5, 0, 0.1681], ["Pd", "2d", 0.5, 0, 0.5], ["Cu", "4h", 0, 0.2599, 0.5], ["Cu", "8l", 0, 0.2461, 0.1683]], "relaxed_in": "r²SCAN", "starting_structure": "a calculated one from the Alexandria database"}, "values": {"anisotropy_constant_MJ_per_m3": 0.13, "anisotropy_energy_meV_per_magnetic_atom": 0.028, "easy_axis": "c", "hard_axis": "b", "direction_is_clear_of_the_k_point_error": true, "orbital_moments_μB": {"spins along c": {"Ni2": 0.044, "Ni3": 0.04}, "spins along a": {"Ni2": 0.046, "Ni3": 0.041}}}, "ground_state": {"method": "r²SCAN", "program": "dft", "energy_above_hull_meV_per_atom": 95, "magnetic_order": "antiferromagnetic", "kind_of_order_is_decided_in_this_method": false}, "notes_on_the_results": {"notes": ["In the calculated order, spins are parallel out to 3.53 Å, and opposed in all of the Ni3–Ni3 pairs at 3.59 Å and in all of the Ni2–Ni3 pairs at 3.61 Å. An element's sites are numbered as they come in the structure. The real crystal's pattern can be another.", "Spin–orbit coupling is added to the collinear state by second variation. In r²SCAN the spin moments within atomic spheres are Ni2 ±0.51, Ni3 ±0.45 μB.", "The easiest direction is c. Spins along a cost 0.0283 meV per magnetic atom more, and along b, the hardest, 0.0579. The barrier between the first two is K = 0.133 MJ/m³, to within about 0.046 from the k-points and how they are summed.", "In meV per magnetic atom, the energy along a less that along c is made of +0.0131 from spin–orbit coupling in second variation with smearing, +0.0160 from removing the smearing and −0.0008 from the dipolar fields between the atoms (without a sample's shape). Half the change in each element's spin–orbit energy is Ni +0.0000, Pd +0.0113, Cu +0.0032. That splits what two elements cause together equally between them, and would add up to the first part if second order were exact. The shares leave out what removing the smearing adds, so they are at best a rough guide to which element causes the anisotropy.", "Orbital moments are means over a site's atoms, projected on orthogonalised (Löwdin) atomic orbitals, in second variation, and positive where parallel to the atom's spin.", "The dipolar part is summed over the spin density of the run without spin–orbit coupling. It leaves out each atom's field on itself, taking an atom to be all the points that lie nearest to it.", "In its projected form, r²SCAN sees the spin density only along the direction that is being tested, so a tilt of the spins away from that direction has no exchange field.", "The finest k-mesh has 3,000 points. The directions' energies are summed on it by tetrahedra, which have no smearing but converge more slowly with the k-mesh. The density, the spin and orbital moments and the elements' shares have a Gaussian smearing of 0.1 eV. The PAW data and the cutoff, of 528 eV, are the defaults of the DFT code.", "The remaining notes are on the crystal's structure and ground state.", "The magnetic order is undecided, since the lowest states are too close to rank with confidence. DFT often gives a metal weak moments that the real one lacks, so this one's may not be real."]}, "run_times": {"this_property": ["r²SCAN single point (12 atoms, 375 k-points, spin-polarised): 37 s on 8 vCPUs (Intel Xeon).", "NumPy and SciPy, dipolar sum over the spin density: 4 s on 8 vCPUs (Intel Xeon).", "r²SCAN single point with force-theorem magnetic anisotropy, continued from the converged state (12 atoms, 375 k-points, 3,000-point k-mesh for the non-self-consistent bands, spin-polarised): 6.6 min on 8 vCPUs (Intel Xeon).", "Together these used 58 vCPU-minutes."]}}